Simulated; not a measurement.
{"formula": "As", "space_group": "R-3m", "property": "the elastic constants, and the bulk, shear and Young's moduli", "method": {"name": "small strains, starting from the crystal as relaxed in r²SCAN+rVV10", "program": "our DFT code", "run_in": "r²SCAN+rVV10", "as_run": ["Our DFT code strained the relaxed crystal, in r²SCAN+rVV10."], "by_quantity": ["bulk modulus: r²SCAN+rVV10, Hill's mean"], "in_general": "The cell is strained slightly along each independent direction, its atoms are relaxed, and the elastic constants are read from the stresses, in the ground state's own method and magnetic order. The moduli are Hill's means for a dense polycrystal at 0 K. They say how a perfect crystal gives at first, and nothing of when it yields or breaks. Our DFT code, VASP or ABINIT gives the forces and stresses, and our own scripts fit the constants to them. Outside our DFT code they also relax the atoms, and they correct VASP's stress for its cutoff."}, "notes": ["Our DFT code strained the relaxed crystal, in r²SCAN+rVV10."], "caution": "Some of these results are doubtful; see the notes after them.", "structure": {"cell": {"a": 3.76, "c": 10.75}, "sites": [["As", "6c", 0, 0, 0.2259]], "relaxed_in": "r²SCAN+rVV10", "starting_structure": "a measured one from the Crystallography Open Database"}, "values": {"bulk_modulus_in_GPa": 43, "shear_modulus_in_GPa": 29, "Young's_modulus_in_GPa": 70}, "notes_on_the_results": {"notes": ["Elastic constants in GPa (atoms relaxed under strains of about 2%, x along a and y in the plane of a and b): C₁₁ = 139, C₁₂ = 48.2, C₁₃ = 31.6, C₃₃ = 28.1, C₄₄ = 39.1, C₁₄ = −24.7.", "A polycrystal, by Hill's mean: bulk modulus 43.3 GPa, shear modulus 28.7 GPa, Young's modulus 70.5 GPa, Poisson's ratio 0.23. The crystal is so anisotropic that the mean is only a rough guide, since Reuss's and Voigt's bounds put the bulk modulus between 27.9 and 58.7 GPa and the shear modulus between 19.7 and 37.6 GPa."]}, "run_times": {"this_calculation": ["Our DFT code, r²SCAN+rVV10 relaxation in a fixed cell for the elastic constants, 4 runs (2 atoms, 22×22×22 k-mesh): from 40 s to 64 s (both of those: 4 steps) on 16 vCPUs, summing to 3.4 min."]}}